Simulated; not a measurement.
{"formula": "IrF4", "space_group": "P2_1/c", "property": "magnetic ordering temperature, exchange couplings and magnons", "method": {"name": "r²SCAN+rVV10 fit to collinear orders' energies, with a classical Monte Carlo", "program": "The DFT code and UppASD 6.0.2", "known_error": "On insulators in our tests, it came within a quarter of the measured ordering temperature for 8 of 17, and was mostly too high."}, "notes": ["The couplings are from the energies of collinear orders, with the relaxed crystal held. 18 runs were made, in cells of up to 20 atoms. The k-meshes have 72 to 144 points.", "The magnons are from linear spin-wave theory without anisotropy.", "The Curie–Weiss temperature is much rougher than an ordering temperature, and can have the wrong sign where couplings compete.", "A coupling's neighbours are the number of such pairs that an atom of its first site has, on average.", "With the same couplings, quantum spins S would have mean-field and Curie–Weiss temperatures (S + 1)/S times as large as these classical ones.", "The values leave out spin–orbit coupling.", "The remaining notes are on the crystal's structure and ground state.", "Without a U, the gap in r²SCAN+rVV10 of a compound with moments on an open d shell can be several times too narrow.", "The magnetic orders were compared without spin–orbit coupling, which is strong on Ir, and can change which is lowest.", "r²SCAN+rVV10 can choose the wrong magnetic order, or give one to a crystal that really has none."], "caution": "Some of these results are doubtful; see the notes after them.", "values": {"neel_temperature_K": 20, "mean_field_temperature_K": 29, "curie_weiss_temperature_K": 18, "model_keeps_the_order": true, "magnon_bandwidth_meV": 27, "fastest_magnon_speed_km_per_s": 2.6, "slowest_magnon_speed_km_per_s": 1.6, "mean_spins_with_what_they_induce_μB": {"Ir": 1.0}, "chief_couplings": [{"pair": "Ir–Ir", "distance_Å": 3.61, "neighbours": 4, "spins": "parallel", "J_meV": 1.54}, {"pair": "Ir–Ir", "distance_Å": 5.26, "neighbours": 2, "spins": "opposed", "J_meV": -0.65}, {"pair": "Ir–Ir", "distance_Å": 5.33, "neighbours": 2, "spins": "parallel", "J_meV": -0.04}]}, "structure": {"cell": {"a": 5.265, "b": 4.879, "c": 5.326, "beta": 118.68}, "sites": [["Ir", "2a", 0, 0, 0], ["F", "4e", 0.1338, 0.1695, 0.3856], ["F", "4e", 0.3559, 0.6712, 0.5975]], "relaxed_in": "r²SCAN+rVV10", "starting_structure": "a calculated one from the Open Quantum Materials Database"}, "ground_state": {"method": "r²SCAN+rVV10", "program": "dft", "energy_above_hull_meV_per_atom": 32, "magnetic_order": "antiferromagnetic"}, "notes_on_the_results": {"notes": ["They are fitted to E = −Σ J e·e over pairs of unit vectors, so a positive J favours parallel spins. There are 7 couplings, out to 7.2 Å, which take in those of longer bonds. Of the couplings, 4 are too small to tell from none, and taken as none. The fit has no separate term for one bond within that reach, at 7.18 Å, so its coupling is either missing or taken in by others. The fit misses the energies by 0.03 meV per spin, where those energies span 7.5 meV per spin.", "All of one atom's couplings add up to: Ir +7.37 meV. In such a sum each counts as positive where it favours this order. In the model, parallel spins lie 1.3 meV per spin above this order, with the structure held.", "In the model this order is stable against every small turn, so no spiral, canting or other order lies lower.", "The remaining notes are on the crystal's structure and ground state.", "Another structure of this formula, one from the Materials Project in space group Fdd2, lies 32 meV per atom below the crystal."]}, "run_times": {"this_property": ["r²SCAN+rVV10 single point, 17 runs (spin-polarised): from 7 s to 14 s (both of those: 20 atoms, 72 k-points) on 16 vCPUs (AMD EPYC), summing to 2.9 min.", "r²SCAN+rVV10 single point (10 atoms, 144 k-points, spin-polarised): 18 s on 4 vCPUs (Intel Xeon).", "UppASD, classical Heisenberg Monte Carlo temperature scan with the model's ground state and spin waves (4 spins and 16 couplings per cell, supercells of some thousands of spins): 15 s on 16 vCPUs (Intel Xeon).", "Together these used 52 vCPU-minutes."]}}